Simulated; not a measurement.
{"series": "The residual resistivity of CuAl2 (θ phase) with Ti on sites of Al", "what_changes": "their number", "about": "These values are gathered from the members' own records, and the series may have further members that aren't given here. A pair of members is compared in the methods that have both. The methods disagree on it if two put it in opposite orders, each by more than any stated margin, and it's otherwise too close to tell if one is within that margin. Signs are counted likewise. A percentage is null where the mean size is within the margin. Agreement between methods doesn't show that they're right.", "quantities": [{"quantity": "the residual resistivity, in µΩ·cm", "methods_and_checks": ["The Kubo–Greenwood formula on plane-wave DFT in VASP, with our own extrapolation from an added scattering rate η to none, in three random supercells of about 200 sites, with their atoms at rest after relaxations by a learned potential and then PBEsol. The cells' scatter leaves a value unsure by several per cent or more, in all the methods alike, so close members' order is unsure. We didn't calculate whether a crystal would hold so much disorder. We compared about 680 of our results with about 3 defects for each 100 sites, in PBEsol, with the dilute limit by another method and program, which they needn't match exactly. In hosts with ample carriers, about 530 defects with no spin gave a median of 0.99 times that limit, with four fifths between 0.78 and 1.22 times, and all between 0.3 and 2.5. Another 70 weak scatterers, whose limit is under 5 µΩ·cm, gave 0.8 to 2.3 times, and 34 that were run with spin 0.2 to 1.9. In semimetals and other hosts with few carriers, 46 gave 0.1 to 3.3 times. That leaves out the cases that we call unresolved and ten whose guests lay in another place, and no larger amount was compared. The functionals share these errors, so their spread is no bound on them. This method narrowly passed its lab check on crystals. r²SCAN (or PBEsol, for three with moments) was off by a factor of 1.32 on average, where our limit for passing is 1.35, against the measured residual resistivities of 21 crystals with 2 to 26% of vacancies or solutes. It gave 0.6 to 1.3 times the measured value, but 3.5 times for one nitride whose perfect crystal is unstable. It put in the right order all ten pairs that differ only in amount, and whose measured values differ by over 20%. None had interstitials or exchanged atoms, and none was of NiAl, TiN, Ru, Mo, Rh or Ir."], "members": [{"member": "2.9 for each 100 of all its sites, which is 4% of its Al sites", "r²SCAN": 31.4, "PBEsol": 30.4, "LDA": 30.3}, {"member": "6.2 for each 100 of all its sites, which is 9% of its Al sites", "r²SCAN": 64.3, "PBEsol": 63.6, "LDA": 63.6}, {"member": "11.9 for each 100 of all its sites, which is 18% of its Al sites", "r²SCAN": 105.0, "PBEsol": 102.0, "LDA": 102.0}], "agreement": {"margin": 2.0, "all methods": {"on_each_member's_sign": {"agree": 3, "disagree": 0}, "on_each_pair's_order": {"agree": 3, "disagree": 0}}, "PBEsol against r²SCAN": {"on_each_member's_sign": {"agree": 3, "disagree": 0}, "on_each_pair's_order": {"agree": 3, "disagree": 0}, "mean_difference": -1.57, "mean_absolute_difference_as_percent_of_the_mean_size": 2.3, "mean_absolute_difference_in_changes_between_members_as_percent_of_their_mean_size": 3.1}, "LDA against r²SCAN": {"on_each_member's_sign": {"agree": 3, "disagree": 0}, "on_each_pair's_order": {"agree": 3, "disagree": 0}, "mean_difference": -1.6, "mean_absolute_difference_as_percent_of_the_mean_size": 2.4, "mean_absolute_difference_in_changes_between_members_as_percent_of_their_mean_size": 3.1}}}]}